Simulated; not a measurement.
{"formula": "InW2O2F6", "space_group": "Cm", "property": "orbital make-up of the electronic states", "method": {"name": "r²SCAN+U (U = 3 eV on W), with Löwdin's projections of the states", "program": "our DFT code", "known_error": "In our tests on eleven compounds of Cr to Ni, VASP's U, which acts on other orbitals than our DFT code's, gave the d states 1 to 9 points more of the valence edge, in one made the lowest empty state another band's, and moved the d states' centre up by up to 0.4 eV and the anion's p down by up to 0.6 in the five where those were compared, while another choice of orbitals often changes a share by 10 to 60% of itself."}, "notes": ["Our DFT code projects the states on free atoms' orbitals, made orthogonal by Löwdin's method, and our own script averages over energy, so counts and shares are approximate.", "A shell's centre is the mean energy of the middle 80% of its filled states, over all its element's atoms, and its marks are the means around their 10% and 90% points. Its count includes its share of the bonds, so a formally empty shell has one too.", "What a shell has below the lowest energy that is counted, as in the 2s bands of N, O and F, is left out, so its count can be short.", "Energies are from the Fermi level, and states are counted down to −12 eV, or −17 for In 5s. A shell may have gaps between its marks, so its centre is a mean and needn't be a level. Weight in a distant band can pull a mark far out, and the centre too.", "The U lowers the filled states of the shell that it acts on and raises the empty ones, so these figures depend on its size.", "Densities of states are of both spins, and are converged to about 5%, except beside narrow peaks and in dips. Those at the Fermi level are averaged over about 0.1 eV, so beside a steep edge they take in its tail.", "The rest of the states lies in shells that aren't named, such as most elements' outer s, or in no orbital, as between the atoms. Most metals' empty p shells aren't projected on, so their neighbours' counts and shares take in part of that weight.", "These states are calculated without spin–orbit coupling, which would split In 5p and W 5d.", "The remaining notes are on the crystal's structure and ground state.", "The magnetic orders were compared without spin–orbit coupling, which is strong on W, and can change which is lowest.", "r²SCAN+U can choose the wrong magnetic order, or give one to a crystal that really has none."], "caution": "The crystal's structure or ground state is in some doubt; see the notes after the results.", "values": {"filled_shells": {"In 5s": {"electrons_per_atom": 1.8, "centre_eV": -2.42, "lower_mark_eV": -6.5, "upper_mark_eV": -1.3}, "In 5p": {"electrons_per_atom": 0.4, "centre_eV": -5.02, "lower_mark_eV": -7.3, "upper_mark_eV": -1.7}, "W 5d": {"electrons_per_atom": 3.3, "centre_eV": -5.3, "lower_mark_eV": -8.4, "upper_mark_eV": -0.9}, "O 2p": {"electrons_per_atom": 4.8, "centre_eV": -5.29, "lower_mark_eV": -8.2, "upper_mark_eV": -4.1}, "F 2p": {"electrons_per_atom": 5.5, "centre_eV": -6.07, "lower_mark_eV": -8.0, "upper_mark_eV": -4.3}}, "states_at_the_fermi_level_per_eV_per_atom": 0.064, "mean_states_per_eV_per_atom_in_ranges_from_the_fermi_level": {"−1.5 to 0 eV": 0.15, "−0.3 to 0 eV": 0.069, "0 to 0.3 eV": 0.061, "0 to 1.5 eV": null}, "shares_at_the_fermi_level_percent": {"W 5d": 69, "O 2p": 17, "F 2p": 10, "In 5p": 1, "the rest": 3}, "states_at_the_fermi_level_per_eV_per_atom_of_its_element": {"In 5s": 0.001, "In 5p": 0.005, "W 5d": 0.25, "O 2p": 0.062, "F 2p": 0.011}}, "structure": {"cell": {"a": 9.303, "b": 3.765, "c": 10.322, "beta": 112.93}, "sites": [["In", "2a", 0, 0, 0], ["W", "2a", 0.4464, 0, 0.3138], ["W", "2a", 0.4658, 0, 0.6463], ["O", "2a", 0.9474, 0, 0.3175], ["O", "2a", 0.9686, 0, 0.6322], ["F", "2a", 0.2856, 0, 0.1205], ["F", "2a", 0.312, 0, 0.435], ["F", "2a", 0.3215, 0, 0.7359], ["F", "2a", 0.5871, 0, 0.2119], ["F", "2a", 0.6009, 0, 0.5242], ["F", "2a", 0.6159, 0, 0.8399]], "relaxed_in": "r²SCAN+U (U = 3 eV on W)", "starting_structure": "a calculated one from the Open Quantum Materials Database"}, "ground_state": {"method": "r²SCAN+U", "program": "our DFT code", "energy_above_hull_meV_per_atom": 102, "magnetic_order": "ferromagnetic", "kind_of_order_is_decided_in_this_method": false}, "notes_on_the_results": {"notes": ["No value is given for the mean density of states from 0 to 1.5 eV, since the k-mesh may be too coarse for it.", "Within 1.5 eV of the Fermi level the density of states, per eV and atom and averaged over about 0.1 eV, is highest (0.42) at −1.20 eV. It stays above half of that from −1.78 to −1.07 eV, which reaches beyond those 1.5 eV. Within 1.5 eV of the Fermi level it is lowest (0.033) at −0.90 eV.", "The remaining notes are on the crystal's structure and ground state.", "The crystal's relaxation began in space group C2/m with 11 atoms in the primitive cell, and didn't keep that symmetry.", "The lowest calculated mixture of competing phases rests on the fitted energy of W, with which that metal's compounds are usually off by 0.1 eV for each of its atoms, and seldom by over 0.3. Alloys and other metal-rich compounds of W are left out in r²SCAN+U, and one of them might lower the mixture.", "The electrons with a U may settle in several states, and this is the lowest that a search found in this cell.", "A U works against bonds between atoms of Mo or W, and favours moments in their place. In this crystal, atoms of Mo or W have moments, and their polyhedra share edges or faces. Not all such neighbours really bond. But if these do, their moments, their couplings and the gap may be false, and a form with shorter bonds may be more stable. An oxide may also seem much more stable than it is: of 36 with such moments, the U lowered the energy above the hull in 28, and by over 100 meV per atom in 11.", "The crystal comes out as a metal with its U, which suits insulators: a U favours moments, and an order of charges or orbitals that would open a gap can be missed."]}, "run_times": {"this_property": ["Our DFT code, r²SCAN+U single point with density of states (11 atoms, 10×10×10 k-mesh, 19×19×19 k-mesh for the density of states, spin-polarised): 10 min on 16 vCPUs (Intel Xeon)."]}}